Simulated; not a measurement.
{"material": "amorphous Ta₀.₈Si₀.₂O₁.₄₆N₀.₆₃ on GaN", "family": "amorphous insulators on GaN and silicon carbide", "design": {"channel": "GaN", "host": "Ta", "guest": "Si", "share": 0.2, "nitrogen": 0.3}, "what": "one periodic stack of amorphous Ta₀.₈Si₀.₂O₁.₄₆N₀.₆₃ and GaN(0001), with two interfaces", "formula": "Ga120Ta28H18N144O57Si7", "method": "Quenched from the melt with the learned potential PET-MAD, and partly relaxed in r²SCAN with the channel's inner planes held. The barriers use this stack's line-up, HSE06 edges for the channel, and dielectric-dependent PBE0 edges for the vibrating glass. The channel is two mirrored halves, whose backs are capped with hydrogen and face each other across a gap.", "check_against_measurements": {"summary": "Barriers for holes were compared with 18 photoemission values from three groups, mostly of simple oxides on GaN. A change of insulator within one group's values was 0.63 eV off, against 1.03 eV for predicting no change, but among the metal oxides alone it was hardly better than predicting no change. Barriers for electrons failed the same check (1.6 eV off, no better than no change), and oxynitrides, the interface's own dipole and the other properties are unchecked.", "properties": {"barrier for holes": {"bar": "missed, with an error in a change of 0.63 eV, where 0.5 was allowed and predicting no change gives 1.03", "least_change_taken_as_resolved": "0.65 eV"}}, "failed": {"barrier for electrons": "an error in a change of 1.63 eV, against a bar of 0.50 and 1.60 for predicting no change"}}, "known_limit": "Against 12 measured cases on GaN and SiC, ten of this method's conduction edges were within about 0.8 eV, as often high as low. MgO's was about 3 eV too low, and that of an oxide of Al and Ti 1.5 eV too high. So a change in the barrier for electrons between insulators was no better than predicting none.", "caveats": ["By our own rule, a cell is partly crystallised if its cations' strongest Bragg peak is over half a perfect crystal's. Glassy ones have 0.15 to 0.4 of it, and some lie between.", "The hybrid's gaps of these glasses can miss those of real films by about 2 eV either way. Silica's is 9.9 eV against a measured 8.9 (Afanas'ev and Stesmans, 2000), and MgO's barriers on GaN are 2.3 eV for holes and 0.1 for electrons, against a measured 1.2 and 2.8 (Supardan and colleagues, 2019)."], "against_photoemission": "This very pair wasn't compared. In the check's Ta₂O₅ on GaN, the insulator's conduction edge over the channel's valence edge is 0.78 eV above one group's measured value, and the barrier for holes is 0.44 eV above one group's measured value. Nitrogen moves the valence edge, and this design may miss by another amount.", "quench_ps": 14.1, "partly_crystallised": false, "strongest_bragg_peak_of_the_cations": 0.228, "barriers_ev": {"electrons": 0.531, "holes": 0.446}, "r2scan_gap_at_one_k_point_ev": 1.944, "largest_force_left_ev_angstrom": 0.113, "structure_from_learned_potential": {"lattice_angstrom": [[9.567, 5.524, 0.0], [-9.567, 5.524, 0.0], [0.0, 0.0, 46.732]], "sites_fractional": [["Ga", 0.9913, 0.4984, 0.6002], ["Ga", 0.1575, 0.8274, 0.6012], ["Ga", 0.9914, 0.0, 0.6007], ["Ga", 0.1626, 0.3321, 0.5999], ["Ga", 0.3232, 0.6624, 0.5982], ["Ga", 0.3212, 0.1575, 0.5997], ["Ga", 0.496, 0.4977, 0.6005], ["Ga", 0.6626, 0.8368, 0.5995], ["Ga", 0.4902, 0.9927, 0.6004], ["Ga", 0.6488, 0.3269, 0.5975], ["Ga", 0.8233, 0.66, 0.6061], ["Ga", 0.8281, 0.1691, 0.5984], ["N", 0.1565, 0.6636, 0.5856], ["N", 0.3259, 0.9928, 0.5867], ["N", 0.1585, 0.1634, 0.5866], ["N", 0.3297, 0.4984, 0.5867], ["N", 0.4922, 0.8289, 0.5863], ["N", 0.483, 0.3265, 0.5851], ["N", 0.664, 0.6687, 0.5883], ["N", 0.8281, 0.0019, 0.5856], ["N", 0.6561, 0.1594, 0.5863], ["N", 0.8224, 0.4969, 0.5868], ["N", 0.9907, 0.83, 0.5894], ["N", 0.9973, 0.3346, 0.5863], ["Ga", 0.165, 0.6665, 0.5444], ["Ga", 0.3325, 0.9988, 0.5449], ["Ga", 0.1657, 0.1662, 0.5449], ["Ga", 0.3334, 0.4996, 0.5448], ["Ga", 0.4994, 0.8331, 0.5446], ["Ga", 0.4975, 0.3325, 0.5441], ["Ga", 0.6675, 0.667, 0.5459], ["Ga", 0.8331, 0.0003, 0.5444], ["Ga", 0.6652, 0.1653, 0.5445], ["Ga", 0.8325, 0.5009, 0.5453], ["Ga", 0.998, 0.8321, 0.5462], ["Ga", 0.0002, 0.3342, 0.5446], ["N", 0.0, 0.5, 0.5311], ["N", 0.1667, 0.8333, 0.5311], ["N", 0.0, 0.0, 0.5311], ["N", 0.1667, 0.3333, 0.5311], ["N", 0.3333, 0.6667, 0.5311], ["N", 0.3333, 0.1667, 0.5311], ["N", 0.5, 0.5, 0.5311], ["N", 0.6667, 0.8333, 0.5311], ["N", 0.5, 0.0, 0.5311], ["N", 0.6667, 0.3333, 0.5311], ["N", 0.8333, 0.6667, 0.5311], ["N", 0.8333, 0.1667, 0.5311], ["Ga", 0.0, 0.5, 0.4892], ["Ga", 0.1667, 0.8333, 0.4892], ["Ga", 0.0, 0.0, 0.4892], ["Ga", 0.1667, 0.3333, 0.4892], ["Ga", 0.3333, 0.6667, 0.4892], ["Ga", 0.3333, 0.1667, 0.4892], ["Ga", 0.5, 0.5, 0.4892], ["Ga", 0.6667, 0.8333, 0.4892], ["Ga", 0.5, 0.0, 0.4892], ["Ga", 0.6667, 0.3333, 0.4892], ["Ga", 0.8333, 0.6667, 0.4892], ["Ga", 0.8333, 0.1667, 0.4892], ["N", 0.1667, 0.6667, 0.4755], ["N", 0.3333, 1.0, 0.4755], ["N", 0.1667, 0.1667, 0.4755], ["N", 0.3333, 0.5, 0.4755], ["N", 0.5, 0.8333, 0.4755], ["N", 0.5, 0.3333, 0.4755], ["N", 0.6667, 0.6667, 0.4755], ["N", 0.8333, 1.0, 0.4755], ["N", 0.6667, 0.1667, 0.4755], ["N", 0.8333, 0.5, 0.4755], ["N", 0.0, 0.8333, 0.4755], ["N", 1.0, 0.3333, 0.4755], ["Ga", 0.1667, 0.6667, 0.4337], ["Ga", 0.3333, 1.0, 0.4337], ["Ga", 0.1667, 0.1667, 0.4337], ["Ga", 0.3333, 0.5, 0.4337], ["Ga", 0.5, 0.8333, 0.4337], ["Ga", 0.5, 0.3333, 0.4337], ["Ga", 0.6667, 0.6667, 0.4337], ["Ga", 0.8333, 1.0, 0.4337], ["Ga", 0.6667, 0.1667, 0.4337], ["Ga", 0.8333, 0.5, 0.4337], ["Ga", 0.0, 0.8333, 0.4337], ["Ga", 1.0, 0.3333, 0.4337], ["N", 0.0, 0.5, 0.42], ["N", 0.1667, 0.8333, 0.42], ["N", 0.0, 0.0, 0.42], ["N", 0.1667, 0.3333, 0.42], ["N", 0.3333, 0.6667, 0.42], ["N", 0.3333, 0.1667, 0.42], ["N", 0.5, 0.5, 0.42], ["N", 0.6667, 0.8333, 0.42], ["N", 0.5, 0.0, 0.42], ["N", 0.6667, 0.3333, 0.42], ["N", 0.8333, 0.6667, 0.42], ["N", 0.8333, 0.1667, 0.42], ["Ga", 0.0, 0.5, 0.3781], ["Ga", 0.1667, 0.8333, 0.3781], ["Ga", 0.0, 0.0, 0.3781], ["Ga", 0.1667, 0.3333, 0.3781], ["Ga", 0.3333, 0.6667, 0.3781], ["Ga", 0.3333, 0.1667, 0.3781], ["Ga", 0.5, 0.5, 0.3781], ["Ga", 0.6667, 0.8333, 0.3781], ["Ga", 0.5, 0.0, 0.3781], ["Ga", 0.6667, 0.3333, 0.3781], ["Ga", 0.8333, 0.6667, 0.3781], ["Ga", 0.8333, 0.1667, 0.3781], ["N", 0.1667, 0.6667, 0.3644], ["N", 0.3333, 1.0, 0.3644], ["N", 0.1667, 0.1667, 0.3644], ["N", 0.3333, 0.5, 0.3644], ["N", 0.5, 0.8333, 0.3644], ["N", 0.5, 0.3333, 0.3644], ["N", 0.6667, 0.6667, 0.3644], ["N", 0.8333, 1.0, 0.3644], ["N", 0.6667, 0.1667, 0.3644], ["N", 0.8333, 0.5, 0.3644], ["N", 0.0, 0.8333, 0.3644], ["N", 1.0, 0.3333, 0.3644], ["H", 0.3333, 1.0, 0.3426], ["H", 0.1667, 0.1667, 0.3426], ["H", 0.3333, 0.5, 0.3426], ["H", 0.5, 0.8333, 0.3426], ["H", 0.6667, 0.6667, 0.3426], ["H", 0.6667, 0.1667, 0.3426], ["H", 0.8333, 0.5, 0.3426], ["H", 0.0, 0.8333, 0.3426], ["H", 1.0, 0.3333, 0.3426], ["Ga", 0.0053, 0.5024, 0.9984], ["Ga", 0.1761, 0.8387, 0.0009], ["Ga", 0.0105, 0.0083, 0.003], ["Ga", 0.179, 0.347, 0.9982], ["Ga", 0.3449, 0.6729, 0.0007], ["Ga", 0.3419, 0.1732, 0.0015], ["Ga", 0.509, 0.5031, 0.0005], ["Ga", 0.6746, 0.8388, 0.0003], ["Ga", 0.5065, 0.0046, 0.0007], ["Ga", 0.6732, 0.3346, 0.9981], ["Ga", 0.8441, 0.6713, 0.0022], ["Ga", 0.8422, 0.1729, 0.9984], ["N", 0.1729, 0.6688, 0.0131], ["N", 0.3392, 0.0043, 0.0149], ["N", 0.1768, 0.1785, 0.0135], ["N", 0.3457, 0.5068, 0.0144], ["N", 0.5099, 0.8406, 0.014], ["N", 0.5097, 0.3369, 0.014], ["N", 0.6757, 0.6728, 0.0136], ["N", 0.8404, 0.0067, 0.0141], ["N", 0.6749, 0.1706, 0.013], ["N", 0.8391, 0.5013, 0.014], ["N", 0.0089, 0.8392, 0.0143], ["N", 0.0079, 0.3381, 0.0128], ["Ga", 0.1669, 0.6661, 0.0552], ["Ga", 0.334, 0.0004, 0.056], ["Ga", 0.1688, 0.1697, 0.0555], ["Ga", 0.3347, 0.5004, 0.0556], ["Ga", 0.5013, 0.8343, 0.0557], ["Ga", 0.502, 0.334, 0.0555], ["Ga", 0.6674, 0.6675, 0.0556], ["Ga", 0.8335, 0.0014, 0.0556], ["Ga", 0.6682, 0.1677, 0.055], ["Ga", 0.8338, 0.499, 0.0554], ["Ga", 0.0012, 0.8338, 0.0561], ["Ga", 0.0011, 0.3339, 0.0548], ["N", 0.0, 0.5, 0.0693], ["N", 0.1667, 0.8333, 0.0693], ["N", 0.0, 0.0, 0.0693], ["N", 0.1667, 0.3333, 0.0693], ["N", 0.3333, 0.6667, 0.0693], ["N", 0.3333, 0.1667, 0.0693], ["N", 0.5, 0.5, 0.0693], ["N", 0.6667, 0.8333, 0.0693], ["N", 0.5, 0.0, 0.0693], ["N", 0.6667, 0.3333, 0.0693], ["N", 0.8333, 0.6667, 0.0693], ["N", 0.8333, 0.1667, 0.0693], ["Ga", 0.0, 0.5, 0.1112], ["Ga", 0.1667, 0.8333, 0.1112], ["Ga", 0.0, 0.0, 0.1112], ["Ga", 0.1667, 0.3333, 0.1112], ["Ga", 0.3333, 0.6667, 0.1112], ["Ga", 0.3333, 0.1667, 0.1112], ["Ga", 0.5, 0.5, 0.1112], ["Ga", 0.6667, 0.8333, 0.1112], ["Ga", 0.5, 0.0, 0.1112], ["Ga", 0.6667, 0.3333, 0.1112], ["Ga", 0.8333, 0.6667, 0.1112], ["Ga", 0.8333, 0.1667, 0.1112], ["N", 0.1667, 0.6667, 0.1249], ["N", 0.3333, 1.0, 0.1249], ["N", 0.1667, 0.1667, 0.1249], ["N", 0.3333, 0.5, 0.1249], ["N", 0.5, 0.8333, 0.1249], ["N", 0.5, 0.3333, 0.1249], ["N", 0.6667, 0.6667, 0.1249], ["N", 0.8333, 1.0, 0.1249], ["N", 0.6667, 0.1667, 0.1249], ["N", 0.8333, 0.5, 0.1249], ["N", 0.0, 0.8333, 0.1249], ["N", 1.0, 0.3333, 0.1249], ["Ga", 0.1667, 0.6667, 0.1667], ["Ga", 0.3333, 1.0, 0.1667], ["Ga", 0.1667, 0.1667, 0.1667], ["Ga", 0.3333, 0.5, 0.1667], ["Ga", 0.5, 0.8333, 0.1667], ["Ga", 0.5, 0.3333, 0.1667], ["Ga", 0.6667, 0.6667, 0.1667], ["Ga", 0.8333, 1.0, 0.1667], ["Ga", 0.6667, 0.1667, 0.1667], ["Ga", 0.8333, 0.5, 0.1667], ["Ga", 0.0, 0.8333, 0.1667], ["Ga", 1.0, 0.3333, 0.1667], ["N", 0.0, 0.5, 0.1804], ["N", 0.1667, 0.8333, 0.1804], ["N", 0.0, 0.0, 0.1804], ["N", 0.1667, 0.3333, 0.1804], ["N", 0.3333, 0.6667, 0.1804], ["N", 0.3333, 0.1667, 0.1804], ["N", 0.5, 0.5, 0.1804], ["N", 0.6667, 0.8333, 0.1804], ["N", 0.5, 0.0, 0.1804], ["N", 0.6667, 0.3333, 0.1804], ["N", 0.8333, 0.6667, 0.1804], ["N", 0.8333, 0.1667, 0.1804], ["Ga", 0.0, 0.5, 0.2223], ["Ga", 0.1667, 0.8333, 0.2223], ["Ga", 0.0, 0.0, 0.2223], ["Ga", 0.1667, 0.3333, 0.2223], ["Ga", 0.3333, 0.6667, 0.2223], ["Ga", 0.3333, 0.1667, 0.2223], ["Ga", 0.5, 0.5, 0.2223], ["Ga", 0.6667, 0.8333, 0.2223], ["Ga", 0.5, 0.0, 0.2223], ["Ga", 0.6667, 0.3333, 0.2223], ["Ga", 0.8333, 0.6667, 0.2223], ["Ga", 0.8333, 0.1667, 0.2223], ["N", 0.1667, 0.6667, 0.236], ["N", 0.3333, 1.0, 0.236], ["N", 0.1667, 0.1667, 0.236], ["N", 0.3333, 0.5, 0.236], ["N", 0.5, 0.8333, 0.236], ["N", 0.5, 0.3333, 0.236], ["N", 0.6667, 0.6667, 0.236], ["N", 0.8333, 1.0, 0.236], ["N", 0.6667, 0.1667, 0.236], ["N", 0.8333, 0.5, 0.236], ["N", 0.0, 0.8333, 0.236], ["N", 1.0, 0.3333, 0.236], ["H", 0.3333, 1.0, 0.2578], ["H", 0.1667, 0.1667, 0.2578], ["H", 0.3333, 0.5, 0.2578], ["H", 0.5, 0.8333, 0.2578], ["H", 0.6667, 0.6667, 0.2578], ["H", 0.6667, 0.1667, 0.2578], ["H", 0.8333, 0.5, 0.2578], ["H", 0.0, 0.8333, 0.2578], ["H", 1.0, 0.3333, 0.2578], ["Ta", 0.8502, 0.3364, 0.9367], ["Ta", 0.5572, 0.9485, 0.7503], ["O", 0.4542, 0.6284, 0.9086], ["Ta", 0.6017, 0.1989, 0.7109], ["N", 0.5102, 0.256, 0.7435], ["O", 0.9155, 0.976, 0.907], ["O", 0.163, 0.8091, 0.6417], ["N", 0.79, 0.6939, 0.8667], ["O", 0.4491, 0.9407, 0.6419], ["O", 0.4826, 0.0088, 0.9617], ["O", 0.6663, 0.0465, 0.6779], ["N", 0.7209, 0.1429, 0.7388], ["O", 0.7083, 0.3223, 0.7897], ["O", 0.1724, 0.3276, 0.6393], ["N", 0.2335, 0.7116, 0.8149], ["O", 0.669, 0.9022, 0.637], ["Ta", 0.6287, 0.7239, 0.8889], ["O", 0.1881, 0.5006, 0.683], ["O", 0.9972, 0.4434, 0.7343], ["O", 0.0029, 0.6191, 0.8651], ["Si", 0.8894, 0.6417, 0.8867], ["O", 0.1937, 0.6471, 0.9189], ["O", 0.593, 0.0141, 0.7905], ["N", 0.2275, 0.4869, 0.8517], ["Ta", 0.0621, 0.6882, 0.9369], ["O", 0.2241, 0.0583, 0.9111], ["O", 0.7985, 0.9174, 0.691], ["O", 0.5509, 0.499, 0.9622], ["O", 0.2522, 0.0094, 0.7543], ["N", 0.1847, 0.8473, 0.9593], ["Ta", 0.5863, 0.644, 0.7874], ["O", 0.2886, 0.6517, 0.6369], ["Ta", 0.0966, 0.7439, 0.8344], ["O", 0.2774, 0.0932, 0.6378], ["Si", 0.9638, 0.5699, 0.7293], ["N", 0.854, 0.177, 0.9556], ["N", 0.9471, 0.6848, 0.8103], ["O", 0.2596, 0.7868, 0.6905], ["O", 0.699, 0.6592, 0.9179], ["N", 0.3548, 0.801, 0.7582], ["Ta", 0.7918, 0.3551, 0.655], ["O", 0.7042, 0.1876, 0.9018], ["O", 0.5164, 0.7816, 0.6824], ["O", 0.6223, 0.8301, 0.7356], ["O", 0.202, 0.3877, 0.9064], ["Ta", 0.9015, 0.2535, 0.7223], ["N", 0.6253, 0.1493, 0.8498], ["Si", 0.646, 0.7957, 0.7022], ["O", 0.9667, 0.6093, 0.6946], ["Ta", 0.8629, 0.0103, 0.9434], ["O", 0.349, 0.1636, 0.9621], ["N", 0.6963, 0.3454, 0.9569], ["O", 0.3779, 0.6839, 0.9624], ["O", 0.0879, 0.7121, 0.7428], ["Ta", 0.7978, 0.3287, 0.8705], ["O", 0.5138, 0.4838, 0.6387], ["O", 0.214, 0.4077, 0.9609], ["Ta", 0.2029, 0.3387, 0.6779], ["Ta", 0.1534, 0.6322, 0.6621], ["Ta", 0.0945, 0.3305, 0.8737], ["O", 0.959, 0.3613, 0.8993], ["O", 0.4693, 0.1318, 0.6801], ["Ta", 0.7708, 0.6118, 0.8283], ["O", 0.1999, 0.971, 0.6984], ["O", 0.0097, 0.0229, 0.9636], ["N", 0.8129, 0.6412, 0.6468], ["N", 0.9792, 0.4999, 0.6414], ["N", 0.8086, 0.4859, 0.9063], ["N", 0.4317, 0.6651, 0.8002], ["O", 0.1307, 0.9133, 0.8539], ["O", 0.8317, 0.2049, 0.6386], ["O", 0.4279, 0.8412, 0.8612], ["Ta", 0.8595, 0.0689, 0.6643], ["O", 0.2078, 0.5133, 0.7717], ["Ta", 0.5594, 0.0091, 0.8815], ["O", 0.9232, 0.2998, 0.8493], ["O", 0.5365, 0.6634, 0.8533], ["Ta", 0.6453, 0.4316, 0.7628], ["Si", 0.5596, 0.9102, 0.6597], ["O", 0.8667, 0.6584, 0.9618], ["Ta", 0.078, 0.9829, 0.8874], ["N", 0.4648, 0.0009, 0.7232], ["Si", 0.5191, 0.3653, 0.6584], ["Ta", 0.2951, 0.9813, 0.665], ["Ta", 0.3665, 0.6636, 0.8405], ["Ta", 0.2894, 0.5525, 0.9331], ["O", 0.7485, 0.4373, 0.8461], ["N", 0.8031, 0.298, 0.6932], ["N", 0.6108, 0.3001, 0.6368], ["Ta", 0.7847, 0.6044, 0.6847], ["O", 0.0172, 0.2204, 0.7531], ["O", 0.2629, 0.3788, 0.7213], ["N", 0.6505, 0.4062, 0.6845], ["O", 0.4258, 0.0054, 0.9055], ["O", 0.0925, 0.1551, 0.8695], ["O", 0.9605, 0.027, 0.6389], ["Si", 0.2959, 0.6765, 0.7838], ["Ta", 0.3413, 0.0173, 0.9419], ["O", 0.3661, 0.3136, 0.6755], ["O", 0.7484, 0.7647, 0.8065], ["Ta", 0.5932, 0.1624, 0.8094], ["O", 0.6608, 0.6602, 0.7008], ["N", 0.6035, 0.4942, 0.803], ["Ta", 0.2016, 0.3498, 0.7573], ["N", 0.0099, 0.779, 0.907], ["N", 0.8022, 0.5227, 0.7405], ["N", 0.9926, 0.4978, 0.9572], ["O", 0.5692, 0.5549, 0.7521], ["O", 0.42, 0.1392, 0.7975], ["Si", 0.3644, 0.1617, 0.7656], ["O", 0.7103, 0.863, 0.9607], ["Ta", 0.7066, 0.5203, 0.9422], ["O", 0.2938, 0.2584, 0.7732], ["O", 0.6572, 0.9102, 0.893], ["N", 0.0031, 0.203, 0.6905], ["Ta", 0.2583, 0.8714, 0.7292]]}, "structure_after_r2scan": {"lattice_angstrom": [[9.567, 5.524, 0.0], [-9.567, 5.524, 0.0], [0.0, 0.0, 46.732]], "sites_fractional": [["Ga", 0.9957, 0.5017, 0.6004], ["Ga", 0.1615, 0.8307, 0.6014], ["Ga", 0.9942, 0.002, 0.6008], ["Ga", 0.1654, 0.334, 0.6], ["Ga", 0.326, 0.6645, 0.5985], ["Ga", 0.325, 0.1601, 0.5994], ["Ga", 0.498, 0.4996, 0.6002], ["Ga", 0.6653, 0.8385, 0.5995], ["Ga", 0.4936, 0.9946, 0.6005], ["Ga", 0.6519, 0.3296, 0.5975], ["Ga", 0.8258, 0.6626, 0.6066], ["Ga", 0.8312, 0.171, 0.5983], ["N", 0.16, 0.6667, 0.5858], ["N", 0.3293, 0.9947, 0.5865], ["N", 0.1615, 0.1652, 0.5866], ["N", 0.3318, 0.5006, 0.5866], ["N", 0.4948, 0.8307, 0.5864], ["N", 0.4861, 0.3289, 0.5849], ["N", 0.6665, 0.6703, 0.5882], ["N", 0.8311, 0.0039, 0.5856], ["N", 0.6592, 0.1616, 0.5863], ["N", 0.8262, 0.4998, 0.587], ["N", 0.9937, 0.8319, 0.5895], ["N", 0.0002, 0.3368, 0.5863], ["Ga", 0.1654, 0.6668, 0.5446], ["Ga", 0.3328, 0.9989, 0.5449], ["Ga", 0.1659, 0.1665, 0.5449], ["Ga", 0.3335, 0.4999, 0.5449], ["Ga", 0.4996, 0.8332, 0.5447], ["Ga", 0.4977, 0.3328, 0.544], ["Ga", 0.668, 0.6673, 0.5459], ["Ga", 0.8335, 0.0006, 0.5444], ["Ga", 0.6654, 0.1654, 0.5446], ["Ga", 0.8331, 0.5014, 0.5455], ["Ga", 0.9983, 0.8322, 0.5464], ["Ga", 0.0007, 0.3346, 0.5447], ["N", 0.0, 0.5, 0.5311], ["N", 0.1667, 0.8333, 0.5311], ["N", 0.0, 0.0, 0.5311], ["N", 0.1667, 0.3333, 0.5311], ["N", 0.3333, 0.6667, 0.5311], ["N", 0.3333, 0.1667, 0.5311], ["N", 0.5, 0.5, 0.5311], ["N", 0.6667, 0.8333, 0.5311], ["N", 0.5, 0.0, 0.5311], ["N", 0.6667, 0.3333, 0.5311], ["N", 0.8333, 0.6667, 0.5311], ["N", 0.8333, 0.1667, 0.5311], ["Ga", 0.0, 0.5, 0.4892], ["Ga", 0.1667, 0.8333, 0.4892], ["Ga", 0.0, 0.0, 0.4892], ["Ga", 0.1667, 0.3333, 0.4892], ["Ga", 0.3333, 0.6667, 0.4892], ["Ga", 0.3333, 0.1667, 0.4892], ["Ga", 0.5, 0.5, 0.4892], ["Ga", 0.6667, 0.8333, 0.4892], ["Ga", 0.5, 0.0, 0.4892], ["Ga", 0.6667, 0.3333, 0.4892], ["Ga", 0.8333, 0.6667, 0.4892], ["Ga", 0.8333, 0.1667, 0.4892], ["N", 0.1667, 0.6667, 0.4755], ["N", 0.3333, 1.0, 0.4755], ["N", 0.1667, 0.1667, 0.4755], ["N", 0.3333, 0.5, 0.4755], ["N", 0.5, 0.8333, 0.4755], ["N", 0.5, 0.3333, 0.4755], ["N", 0.6667, 0.6667, 0.4755], ["N", 0.8333, 1.0, 0.4755], ["N", 0.6667, 0.1667, 0.4755], ["N", 0.8333, 0.5, 0.4755], ["N", 0.0, 0.8333, 0.4755], ["N", 1.0, 0.3333, 0.4755], ["Ga", 0.1667, 0.6667, 0.4337], ["Ga", 0.3333, 1.0, 0.4337], ["Ga", 0.1667, 0.1667, 0.4337], ["Ga", 0.3333, 0.5, 0.4337], ["Ga", 0.5, 0.8333, 0.4337], ["Ga", 0.5, 0.3333, 0.4337], ["Ga", 0.6667, 0.6667, 0.4337], ["Ga", 0.8333, 1.0, 0.4337], ["Ga", 0.6667, 0.1667, 0.4337], ["Ga", 0.8333, 0.5, 0.4337], ["Ga", 0.0, 0.8333, 0.4337], ["Ga", 1.0, 0.3333, 0.4337], ["N", 0.0, 0.5, 0.42], ["N", 0.1667, 0.8333, 0.42], ["N", 0.0, 0.0, 0.42], ["N", 0.1667, 0.3333, 0.42], ["N", 0.3333, 0.6667, 0.42], ["N", 0.3333, 0.1667, 0.42], ["N", 0.5, 0.5, 0.42], ["N", 0.6667, 0.8333, 0.42], ["N", 0.5, 0.0, 0.42], ["N", 0.6667, 0.3333, 0.42], ["N", 0.8333, 0.6667, 0.42], ["N", 0.8333, 0.1667, 0.42], ["Ga", 0.0, 0.5, 0.3781], ["Ga", 0.1667, 0.8333, 0.3781], ["Ga", 0.0, 0.0, 0.3781], ["Ga", 0.1667, 0.3333, 0.3781], ["Ga", 0.3333, 0.6667, 0.3781], ["Ga", 0.3333, 0.1667, 0.3781], ["Ga", 0.5, 0.5, 0.3781], ["Ga", 0.6667, 0.8333, 0.3781], ["Ga", 0.5, 0.0, 0.3781], ["Ga", 0.6667, 0.3333, 0.3781], ["Ga", 0.8333, 0.6667, 0.3781], ["Ga", 0.8333, 0.1667, 0.3781], ["N", 0.1667, 0.6667, 0.3644], ["N", 0.3333, 1.0, 0.3644], ["N", 0.1667, 0.1667, 0.3644], ["N", 0.3333, 0.5, 0.3644], ["N", 0.5, 0.8333, 0.3644], ["N", 0.5, 0.3333, 0.3644], ["N", 0.6667, 0.6667, 0.3644], ["N", 0.8333, 1.0, 0.3644], ["N", 0.6667, 0.1667, 0.3644], ["N", 0.8333, 0.5, 0.3644], ["N", 0.0, 0.8333, 0.3644], ["N", 1.0, 0.3333, 0.3644], ["H", 0.3333, 1.0, 0.3426], ["H", 0.1667, 0.1667, 0.3426], ["H", 0.3333, 0.5, 0.3426], ["H", 0.5, 0.8333, 0.3426], ["H", 0.6667, 0.6667, 0.3426], ["H", 0.6667, 0.1667, 0.3426], ["H", 0.8333, 0.5, 0.3426], ["H", 0.0, 0.8333, 0.3426], ["H", 1.0, 0.3333, 0.3426], ["Ga", 0.0017, 0.4977, 0.9984], ["Ga", 0.1724, 0.834, 0.0004], ["Ga", 0.0063, 0.0035, 0.0026], ["Ga", 0.1759, 0.342, 0.9988], ["Ga", 0.3404, 0.6683, 0.0005], ["Ga", 0.3383, 0.1689, 0.0011], ["Ga", 0.5052, 0.4983, 0.0006], ["Ga", 0.6707, 0.8344, 0.0006], ["Ga", 0.5028, 0.0009, 0.0002], ["Ga", 0.6705, 0.3307, 0.9988], ["Ga", 0.8408, 0.6666, 0.002], ["Ga", 0.8389, 0.1679, 0.9988], ["N", 0.1692, 0.6649, 0.0131], ["N", 0.3357, 0.0002, 0.0146], ["N", 0.1728, 0.1731, 0.0134], ["N", 0.3429, 0.5035, 0.0145], ["N", 0.5058, 0.8364, 0.0137], ["N", 0.5059, 0.3322, 0.0141], ["N", 0.673, 0.6685, 0.0134], ["N", 0.8371, 0.0022, 0.0143], ["N", 0.6715, 0.1659, 0.0132], ["N", 0.8368, 0.4979, 0.0143], ["N", 0.0057, 0.8351, 0.014], ["N", 0.005, 0.3341, 0.013], ["Ga", 0.1664, 0.6658, 0.0551], ["Ga", 0.3336, 1.0, 0.0558], ["Ga", 0.1682, 0.1688, 0.0554], ["Ga", 0.3344, 0.5003, 0.0557], ["Ga", 0.5006, 0.834, 0.0555], ["Ga", 0.5013, 0.3332, 0.0556], ["Ga", 0.6672, 0.6669, 0.0555], ["Ga", 0.8332, 0.0009, 0.0557], ["Ga", 0.6675, 0.1668, 0.0551], ["Ga", 0.8337, 0.4987, 0.0555], ["Ga", 0.0009, 0.8334, 0.056], ["Ga", 0.0006, 0.3335, 0.0549], ["N", 0.0, 0.5, 0.0693], ["N", 0.1667, 0.8333, 0.0693], ["N", 0.0, 0.0, 0.0693], ["N", 0.1667, 0.3333, 0.0693], ["N", 0.3333, 0.6667, 0.0693], ["N", 0.3333, 0.1667, 0.0693], ["N", 0.5, 0.5, 0.0693], ["N", 0.6667, 0.8333, 0.0693], ["N", 0.5, 0.0, 0.0693], ["N", 0.6667, 0.3333, 0.0693], ["N", 0.8333, 0.6667, 0.0693], ["N", 0.8333, 0.1667, 0.0693], ["Ga", 0.0, 0.5, 0.1112], ["Ga", 0.1667, 0.8333, 0.1112], ["Ga", 0.0, 0.0, 0.1112], ["Ga", 0.1667, 0.3333, 0.1112], ["Ga", 0.3333, 0.6667, 0.1112], ["Ga", 0.3333, 0.1667, 0.1112], ["Ga", 0.5, 0.5, 0.1112], ["Ga", 0.6667, 0.8333, 0.1112], ["Ga", 0.5, 0.0, 0.1112], ["Ga", 0.6667, 0.3333, 0.1112], ["Ga", 0.8333, 0.6667, 0.1112], ["Ga", 0.8333, 0.1667, 0.1112], ["N", 0.1667, 0.6667, 0.1249], ["N", 0.3333, 1.0, 0.1249], ["N", 0.1667, 0.1667, 0.1249], ["N", 0.3333, 0.5, 0.1249], ["N", 0.5, 0.8333, 0.1249], ["N", 0.5, 0.3333, 0.1249], ["N", 0.6667, 0.6667, 0.1249], ["N", 0.8333, 1.0, 0.1249], ["N", 0.6667, 0.1667, 0.1249], ["N", 0.8333, 0.5, 0.1249], ["N", 0.0, 0.8333, 0.1249], ["N", 1.0, 0.3333, 0.1249], ["Ga", 0.1667, 0.6667, 0.1667], ["Ga", 0.3333, 1.0, 0.1667], ["Ga", 0.1667, 0.1667, 0.1667], ["Ga", 0.3333, 0.5, 0.1667], ["Ga", 0.5, 0.8333, 0.1667], ["Ga", 0.5, 0.3333, 0.1667], ["Ga", 0.6667, 0.6667, 0.1667], ["Ga", 0.8333, 1.0, 0.1667], ["Ga", 0.6667, 0.1667, 0.1667], ["Ga", 0.8333, 0.5, 0.1667], ["Ga", 0.0, 0.8333, 0.1667], ["Ga", 1.0, 0.3333, 0.1667], ["N", 0.0, 0.5, 0.1804], ["N", 0.1667, 0.8333, 0.1804], ["N", 0.0, 0.0, 0.1804], ["N", 0.1667, 0.3333, 0.1804], ["N", 0.3333, 0.6667, 0.1804], ["N", 0.3333, 0.1667, 0.1804], ["N", 0.5, 0.5, 0.1804], ["N", 0.6667, 0.8333, 0.1804], ["N", 0.5, 0.0, 0.1804], ["N", 0.6667, 0.3333, 0.1804], ["N", 0.8333, 0.6667, 0.1804], ["N", 0.8333, 0.1667, 0.1804], ["Ga", 0.0, 0.5, 0.2223], ["Ga", 0.1667, 0.8333, 0.2223], ["Ga", 0.0, 0.0, 0.2223], ["Ga", 0.1667, 0.3333, 0.2223], ["Ga", 0.3333, 0.6667, 0.2223], ["Ga", 0.3333, 0.1667, 0.2223], ["Ga", 0.5, 0.5, 0.2223], ["Ga", 0.6667, 0.8333, 0.2223], ["Ga", 0.5, 0.0, 0.2223], ["Ga", 0.6667, 0.3333, 0.2223], ["Ga", 0.8333, 0.6667, 0.2223], ["Ga", 0.8333, 0.1667, 0.2223], ["N", 0.1667, 0.6667, 0.236], ["N", 0.3333, 1.0, 0.236], ["N", 0.1667, 0.1667, 0.236], ["N", 0.3333, 0.5, 0.236], ["N", 0.5, 0.8333, 0.236], ["N", 0.5, 0.3333, 0.236], ["N", 0.6667, 0.6667, 0.236], ["N", 0.8333, 1.0, 0.236], ["N", 0.6667, 0.1667, 0.236], ["N", 0.8333, 0.5, 0.236], ["N", 0.0, 0.8333, 0.236], ["N", 1.0, 0.3333, 0.236], ["H", 0.3333, 1.0, 0.2578], ["H", 0.1667, 0.1667, 0.2578], ["H", 0.3333, 0.5, 0.2578], ["H", 0.5, 0.8333, 0.2578], ["H", 0.6667, 0.6667, 0.2578], ["H", 0.6667, 0.1667, 0.2578], ["H", 0.8333, 0.5, 0.2578], ["H", 0.0, 0.8333, 0.2578], ["H", 1.0, 0.3333, 0.2578], ["Ta", 0.842, 0.3233, 0.9374], ["Ta", 0.5699, 0.9733, 0.752], ["O", 0.4384, 0.6018, 0.9096], ["Ta", 0.6122, 0.2237, 0.7114], ["N", 0.5218, 0.2856, 0.7436], ["O", 0.9025, 0.959, 0.9065], ["O", 0.1724, 0.8201, 0.6419], ["N", 0.7576, 0.6575, 0.8672], ["O", 0.4599, 0.9499, 0.6423], ["O", 0.4739, 0.0009, 0.9614], ["O", 0.6821, 0.0575, 0.6773], ["N", 0.7328, 0.1647, 0.7384], ["O", 0.7271, 0.3538, 0.7875], ["O", 0.1771, 0.3365, 0.6392], ["N", 0.2224, 0.7062, 0.8151], ["O", 0.6762, 0.9074, 0.6366], ["Ta", 0.6095, 0.7016, 0.8891], ["O", 0.1945, 0.512, 0.6832], ["O", 0.0098, 0.4647, 0.7338], ["O", 0.9539, 0.5846, 0.8617], ["Si", 0.8643, 0.6186, 0.8876], ["O", 0.1842, 0.6366, 0.9175], ["O", 0.6139, 0.0587, 0.7909], ["N", 0.2079, 0.4727, 0.8516], ["Ta", 0.0554, 0.6772, 0.9366], ["O", 0.2049, 0.0403, 0.9111], ["O", 0.8105, 0.9267, 0.6912], ["O", 0.5413, 0.4872, 0.9624], ["O", 0.2666, 0.0355, 0.7549], ["N", 0.1761, 0.8381, 0.9588], ["Ta", 0.5879, 0.6502, 0.794], ["O", 0.2936, 0.6607, 0.6371], ["Ta", 0.0753, 0.7239, 0.8338], ["O", 0.2928, 0.1034, 0.6376], ["Si", 0.9767, 0.5907, 0.7283], ["N", 0.8478, 0.1672, 0.9564], ["N", 0.9335, 0.6668, 0.8079], ["O", 0.2702, 0.8038, 0.6913], ["O", 0.6945, 0.6522, 0.9185], ["N", 0.3657, 0.8261, 0.76], ["Ta", 0.7997, 0.3601, 0.6546], ["O", 0.6966, 0.1643, 0.9036], ["O", 0.5276, 0.7935, 0.6828], ["O", 0.6347, 0.8572, 0.7354], ["O", 0.1786, 0.3707, 0.9072], ["Ta", 0.9131, 0.2732, 0.7225], ["N", 0.6102, 0.1252, 0.8514], ["Si", 0.6566, 0.81, 0.7032], ["O", 0.9796, 0.6261, 0.6935], ["Ta", 0.8507, 0.9978, 0.9429], ["O", 0.34, 0.1565, 0.9616], ["N", 0.6926, 0.3372, 0.9579], ["O", 0.358, 0.6723, 0.9619], ["O", 0.0961, 0.734, 0.7425], ["Ta", 0.7782, 0.3023, 0.8719], ["O", 0.5119, 0.4865, 0.6385], ["O", 0.2107, 0.3924, 0.9613], ["Ta", 0.2115, 0.3506, 0.6779], ["Ta", 0.1605, 0.6443, 0.6627], ["Ta", 0.0799, 0.3169, 0.8733], ["O", 0.9447, 0.352, 0.8994], ["O", 0.4852, 0.1406, 0.68], ["Ta", 0.7617, 0.5825, 0.8293], ["O", 0.2175, 0.9925, 0.6988], ["O", 0.9951, 0.0085, 0.9632], ["N", 0.8148, 0.649, 0.6473], ["N", 0.9863, 0.5093, 0.6415], ["N", 0.7798, 0.4588, 0.9057], ["N", 0.4353, 0.6855, 0.8027], ["O", 0.1051, 0.8917, 0.853], ["O", 0.8404, 0.2129, 0.6381], ["O", 0.4011, 0.8192, 0.865], ["Ta", 0.8722, 0.0784, 0.6648], ["O", 0.2263, 0.5358, 0.7699], ["Ta", 0.5448, 0.9917, 0.8823], ["O", 0.9046, 0.2749, 0.8505], ["O", 0.5155, 0.6469, 0.8533], ["Ta", 0.6625, 0.4578, 0.7623], ["Si", 0.5721, 0.9203, 0.6597], ["O", 0.8595, 0.645, 0.9617], ["Ta", 0.0636, 0.9713, 0.8864], ["N", 0.4771, 0.0261, 0.7253], ["Si", 0.5229, 0.3709, 0.6581], ["Ta", 0.3083, 0.9925, 0.6654], ["Ta", 0.3488, 0.6558, 0.8418], ["Ta", 0.2732, 0.5353, 0.9333], ["O", 0.7104, 0.3822, 0.8419], ["N", 0.8152, 0.3192, 0.6933], ["N", 0.6201, 0.3127, 0.6366], ["Ta", 0.7892, 0.6115, 0.6855], ["O", 0.0272, 0.2397, 0.7527], ["O", 0.2745, 0.3928, 0.7206], ["N", 0.6514, 0.4126, 0.6848], ["O", 0.4152, 0.0064, 0.905], ["O", 0.0848, 0.1429, 0.8691], ["O", 0.9702, 0.0346, 0.6389], ["Si", 0.3042, 0.6944, 0.7842], ["Ta", 0.3325, 0.0099, 0.9416], ["O", 0.3696, 0.3156, 0.6754], ["O", 0.7504, 0.7572, 0.8134], ["Ta", 0.6111, 0.2026, 0.8114], ["O", 0.6687, 0.6717, 0.702], ["N", 0.5923, 0.4868, 0.8055], ["Ta", 0.2122, 0.3684, 0.7566], ["N", 0.994, 0.7549, 0.906], ["N", 0.8104, 0.5396, 0.737], ["N", 0.9894, 0.4871, 0.9569], ["O", 0.6035, 0.5997, 0.7566], ["O", 0.4379, 0.1695, 0.7981], ["Si", 0.3785, 0.1884, 0.7663], ["O", 0.6991, 0.8549, 0.9609], ["Ta", 0.6958, 0.5081, 0.9424], ["O", 0.3052, 0.282, 0.774], ["O", 0.6419, 0.8879, 0.893], ["N", 0.0131, 0.2162, 0.6906], ["Ta", 0.27, 0.894, 0.7303]]}, "definitions": "The barrier for holes is the channel's valence edge less the insulator's, and that for electrons is the insulator's conduction edge less the channel's. By our own rule, the glass's valence edge passes over one filled level for every 20 anions, which in oxides usually puts it 0.2 to 0.7 eV under the highest, and with nitrogen can put it further. Its conduction edge passes over up to as many empty levels that are spread over fewer than ten atoms.", "run_times": ["r²SCAN and HSE06 on the channel's crystal (4 atoms): 11 s on 16 vCPUs (Intel Xeon).", "melt, quench and vibrations of the glass with PET-MAD, 6 runs (108 atoms): 2,252 to 3,412 s each on 4 vCPUs (AMD EPYC).", "r²SCAN relaxation of the glass in the DFT code, 6 runs (108 atoms): 176 to 829 s each on 16 vCPUs (AMD EPYC, Intel Xeon).", "levels of the glass in the DFT code, once with HSE06 and twice with dielectric-dependent PBE0, 6 runs (108 atoms): 204 to 554 s each on 16 vCPUs (AMD EPYC, Intel Xeon).", "melt and quench of the insulator on the channel with PET-MAD, 10 runs (284 atoms): 505 to 2,742 s each on 16 vCPUs (AMD EPYC, Intel Xeon).", "r²SCAN relaxation of the stack in the DFT code, 10 runs (374 atoms): 469 to 1,177 s each on 16 vCPUs (Intel Xeon)."]}